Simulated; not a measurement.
{"series": "infrared bands: recombinative desorption, as the reaction changes (crystal: Si; face: (001)-2×1; cover of the other sites: none; site: the two atoms of one dimer)", "what_changes": "the reaction", "about": "These values are gathered from the members' own records, and the series may have further members that aren't given here. A pair of members is compared in the methods that have both. The methods disagree on it if two put it in opposite orders, each by more than any stated margin, and it's otherwise too close to tell if one is within that margin. Signs are counted likewise. A percentage is null where the mean size is within the margin. Agreement between methods doesn't show that they're right.", "quantities": [{"quantity": "the harmonic wavenumber of the mean A–H stretch of AH, before the step, in cm⁻¹", "methods_and_checks": ["Plane-wave PAW DFT on slabs in VASP 6.6.1, with each method's force constants at its own minimum, for the atoms around the named group alone. In the quantity's name, M stands for an added group's central atom, A for one of the face's own atoms other than C, N, O or a chalcogen, and Hal for a halogen. A mean is over r²SCAN+rVV10's modes of that motion, by our code's assignment, whatever their phase or intensity, so neither it nor a highest mode need be where a member's band peaks. The other methods' modes are matched to those. Anharmonicity, which these values lack, lowers a stretch of H by about 4%, or more if it's hydrogen-bonded. Against 31 measured bands of groups on semiconductors, r²SCAN+rVV10's wavenumbers (with anharmonicity for stretches of H, and otherwise harmonic) are a median 0.6% off, or 12 cm⁻¹, with 12 too high. 30 are within 6%, and the worst is 7% off. Of 23 differences of 20 cm⁻¹ or more between like bands, 23 have the right sign, and their median error is 30%. That passed our marks, which were a median of 2.5%, nine in ten within 6%, four signs in five, and differences to 50%."], "members": [{"member": "Br* + H* → HBr(g), at the two atoms of one dimer (Si–Br and Si–H)", "note": "Here it's the mean Si–H stretch of SiH on three Si.", "r²SCAN+rVV10": 2175.0, "rev-vdW-DF2": 2097.0, "PBEsol": 2108.0}, {"member": "Cl* + H* → HCl(g), at the two atoms of one dimer (Si–Cl and Si–H)", "note": "Here it's the mean Si–H stretch of SiH on three Si.", "r²SCAN+rVV10": 2173.0, "rev-vdW-DF2": 2096.0, "PBEsol": 2107.0}, {"member": "H* + H* → H₂(g), at the two atoms of one dimer (Si–H and Si–H)", "note": "Here it's the mean Si–H stretch of SiH on three Si.", "r²SCAN+rVV10": 2165.0, "rev-vdW-DF2": 2086.0, "PBEsol": 2097.0}], "agreement": {"margin": 10.0, "all methods": {"on_each_member's_sign": {"agree": 3, "disagree": 0}, "on_each_pair's_order": {"agree": 0, "disagree": 0, "too_close_to_tell": 3}}, "rev-vdW-DF2 against r²SCAN+rVV10": {"on_each_member's_sign": {"agree": 3, "disagree": 0}, "on_each_pair's_order": {"agree": 0, "disagree": 0, "too_close_to_tell": 3}, "mean_difference": -78.0, "mean_absolute_difference_as_percent_of_the_mean_size": 3.6, "mean_absolute_difference_in_changes_between_members_as_percent_of_their_mean_size": null}, "PBEsol against r²SCAN+rVV10": {"on_each_member's_sign": {"agree": 3, "disagree": 0}, "on_each_pair's_order": {"agree": 0, "disagree": 0, "too_close_to_tell": 3}, "mean_difference": -67.0, "mean_absolute_difference_as_percent_of_the_mean_size": 3.1, "mean_absolute_difference_in_changes_between_members_as_percent_of_their_mean_size": null}}}, {"quantity": "the harmonic wavenumber of the highest heavy-atom stretch of Hal on A, before the step, in cm⁻¹", "methods_and_checks": ["Plane-wave PAW DFT on slabs in VASP 6.6.1, with each method's force constants at its own minimum, for the atoms around the named group alone. In the quantity's name, M stands for an added group's central atom, A for one of the face's own atoms other than C, N, O or a chalcogen, and Hal for a halogen. A mean is over r²SCAN+rVV10's modes of that motion, by our code's assignment, whatever their phase or intensity, so neither it nor a highest mode need be where a member's band peaks. The other methods' modes are matched to those. Anharmonicity, which these values lack, lowers a stretch of H by about 4%, or more if it's hydrogen-bonded. Against 31 measured bands of groups on semiconductors, r²SCAN+rVV10's wavenumbers (with anharmonicity for stretches of H, and otherwise harmonic) are a median 0.6% off, or 12 cm⁻¹, with 12 too high. 30 are within 6%, and the worst is 7% off. Of 23 differences of 20 cm⁻¹ or more between like bands, 23 have the right sign, and their median error is 30%. That passed our marks, which were a median of 2.5%, nine in ten within 6%, four signs in five, and differences to 50%."], "members": [{"member": "Br* + H* → HBr(g), at the two atoms of one dimer (Si–Br and Si–H)", "note": "Here it's the highest heavy-atom stretch of Br on Si.", "r²SCAN+rVV10": 435.0, "rev-vdW-DF2": 415.0, "PBEsol": 424.0}, {"member": "Cl* + H* → HCl(g), at the two atoms of one dimer (Si–Cl and Si–H)", "note": "Here it's the highest heavy-atom stretch of Cl on Si.", "r²SCAN+rVV10": 522.0, "rev-vdW-DF2": 496.0, "PBEsol": 509.0}], "agreement": {"margin": 10.0, "all methods": {"on_each_member's_sign": {"agree": 2, "disagree": 0}, "on_each_pair's_order": {"agree": 1, "disagree": 0}}, "rev-vdW-DF2 against r²SCAN+rVV10": {"on_each_member's_sign": {"agree": 2, "disagree": 0}, "on_each_pair's_order": {"agree": 1, "disagree": 0}, "mean_difference": -23.0, "mean_absolute_difference_as_percent_of_the_mean_size": 4.8, "mean_absolute_difference_in_changes_between_members_as_percent_of_their_mean_size": 6.9}, "PBEsol against r²SCAN+rVV10": {"on_each_member's_sign": {"agree": 2, "disagree": 0}, "on_each_pair's_order": {"agree": 1, "disagree": 0}, "mean_difference": -12.0, "mean_absolute_difference_as_percent_of_the_mean_size": 2.5, "mean_absolute_difference_in_changes_between_members_as_percent_of_their_mean_size": 2.3}}}]}